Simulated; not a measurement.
{"formula": "UO2(IO3)2", "space_group": "P2_1/c", "property": "surface energy and band edges", "of": {"face": "(0 0 1)", "termination": "O, with I at 0.11 Å, half a plane of O at 0.29 Å and O at 0.96 Å beneath it as cut"}, "method": {"name": "r²SCAN on a slab, with HSE06 for the band edges that are marked so", "program": "dft", "known_error": "In our tests on ten faces, ionisation energies were on average 0.4 eV off in HSE06 and 0.8 in r²SCAN, and up to 1.1 and 1.7 too low (MgO), and seven faces' affinities 0.3 and 0.4 eV off on average, and up to 0.9 and 1.2; the surface energy is untested."}, "notes": ["The band edges are the crystal's own, and leave out the face's states in the gap.", "The cut isn't flat, but goes round some atoms.", "The cut breaks 2.8 I–O (2.48 Å) bonds per nm², for the two new faces together.", "The slab is bare and stoichiometric. A learned potential (PET-OMat) chose its cut and starting positions, from which r²SCAN relaxed it, with its middle held. A reconstruction may have been missed.", "The remaining notes are on the crystal's structure and ground state.", "Where empty 5f levels set the gap, that in r²SCAN can be far narrower than a hybrid functional's, and we haven't tested it against measurement.", "With spin–orbit coupling a gap in r²SCAN is usually too narrow, so it needn't be nearer the real one than the gap without."], "caution": "Some of these results are doubtful; see the notes after them.", "structure": {"cell": {"a": 4.247, "b": 16.581, "c": 5.731, "beta": 117.58}, "sites": [["U", "2a", 0, 0, 0], ["I", "4e", 0.4011, 0.162, 0.7202], ["O", "4e", 0.1635, 0.6306, 0.7439], ["O", "4e", 0.1816, 0.0554, 0.3013], ["O", "4e", 0.4214, 0.0642, 0.8883], ["O", "4e", 0.4443, 0.7261, 0.4964]], "relaxed_in": "r²SCAN", "starting_structure": "a measured one from the Crystallography Open Database", "slab": {"atoms": 88, "thickness_A": 20.3, "surface_cell": {"a": 4.25, "b": 16.58, "gamma": 90.0}}}, "values": {"surface_energy_J_per_m2": 0.33, "ionisation_energy_eV": 7.15, "electron_affinity_eV": 4.54, "ionisation_energy_hse06_eV": 7.78, "electron_affinity_hse06_eV": 3.57, "gap_at_face_eV": 2.37, "filled_surface_states_above_valence_top_eV": 0.24, "tensile_surface_stress_averaged_over_directions_N_per_m": -0.1, "outer_atoms_move_out_from_slab_middle_A": {"O": 0.11}}, "ground_state": {"method": "r²SCAN", "program": "dft", "energy_above_hull_meV_per_atom": 0, "magnetic_order": "none"}, "notes_on_the_results": {"notes": ["Relaxing moves O atoms by up to 1.0 Å, so the values are of a face that has rearranged, and may no longer end as it was cut.", "The band edges in HSE06 rest on its gap for the crystal, of 4.21 eV. Spin–orbit coupling, which is left out, may narrow this gap, as it does those of UO₃'s forms by 0.4 to 1.0 eV (Wei et al., 2025). Without it, HSE06's gaps for four of those are 0.3 to 1.3 eV wider than the measured ones. A uranyl group also absorbs light from about 2.5 eV (Skrodzki et al., 2018, Sci. Rep. 8, 11629), by an excitation within the group, which a band gap leaves out.", "The values leave out spin–orbit coupling, which takes the crystal's gap from 2.61 to 2.28 eV, and can move both band edges."]}, "run_times": {"this_property": ["The learned potential PET-OMat, first guess at the structure, which DFT may not use (22 atoms): 9 s on 4 vCPUs (Intel Xeon).", "The learned potential PET-OMat, screening and relaxations of candidate slabs, 4 runs: from 2.4 min (at most 128 atoms, 1 face) to 7.2 min (at most 128 atoms, 13 faces) on 16 vCPUs, summing to 19 min.", "r²SCAN relaxation in a fixed cell, 6 runs (cell with vacuum): from 22 s (22 atoms, 16 k-points, 7 steps) to 1.8 min (88 atoms, 4 k-points, 8 steps) on 16 vCPUs, summing to 5.7 min.", "r²SCAN single point, 5 runs (22 atoms): from 30 s (40 k-points) to 43 s (20 k-points, cell with vacuum) on 4 vCPUs (Intel Xeon), summing to 3.1 min.", "r²SCAN single point, 7 runs (cell with vacuum): from 11 s (66 atoms, 3 k-points) to 98 s (88 atoms, 10 k-points) on 16 vCPUs, summing to 5.3 min.", "r²SCAN single point with band energies, 3 runs (cell with vacuum): from 90 s (110 atoms, 10 k-points, bands at 26 k-points) to 4.2 min (88 atoms, 10 k-points, bands at 21 k-points) on 16 vCPUs, summing to 7.8 min.", "r²SCAN single point with band energies, 2 runs (22 atoms, bands at 1 k-point): 19 s (24 k-points) and 24 s (20 k-points) on 4 vCPUs (Intel Xeon).", "HSE06 single point with band energies (22 atoms, 24 k-points, bands at 4 k-points): 3.0 min on 16 vCPUs (Intel Xeon).", "HSE06 single point, 3 runs (cell with vacuum): from 80 s (22 atoms, 9 k-points) to 2.4 h (66 atoms, 3 k-points) on 16 vCPUs, summing to 3.4 h.", "Together these used 66 vCPU-hours.", "These runs were for 3 cuts of its faces together."]}}